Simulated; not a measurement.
{"formula": "Sb2XeF14", "space_group": "P-1", "property": "orbital make-up of the electronic states", "method": {"name": "r²SCAN+rVV10, with Löwdin's projections of the states", "program": "our DFT code", "known_error": "In our tests on 61 crystals, our DFT code and VASP agreed within 0.05 eV on a centre and 1 point on a share nine times in ten, but another choice of orbitals often changes a share by 10 to 60% of itself, and typically moves a centre by 0.1 eV, or by 0.3 for an early metal's d and 0.7 for a metal's p."}, "notes": ["Our DFT code projects the states on free atoms' orbitals, made orthogonal by Löwdin's method, and our own script averages over energy, so counts and shares are approximate.", "A shell's centre is the mean energy of the middle 80% of its filled states, over all its element's atoms, and its marks are the means around their 10% and 90% points. Its count includes its share of the bonds, so a formally empty shell has one too.", "What a shell has below the lowest energy that is counted, as in the 2s bands of N, O and F, is left out, so its count can be short.", "Energies are from the valence-band top, and states are counted down to −12 eV, or −17 for Sb 5s. A shell may have gaps between its marks, so its centre is a mean and needn't be a level. Weight in a distant band can pull a mark far out, and the centre too.", "The shares of the highest filled and the lowest empty state are means over any states that are degenerate with them. Those within 0.3 eV can differ, since a flatter band nearby can outweigh that state.", "The rest of the states lies in shells that aren't named, such as most elements' outer s, or in no orbital, as between the atoms.", "These states are calculated without spin–orbit coupling, which would split Sb 5p and Xe 5p.", "The remaining notes are on the crystal's structure and ground state.", "In a crystal of molecules, the gap in r²SCAN+rVV10 was typically 35 to 45% narrower than by G₀W₀ in our tests."], "values": {"filled_shells": {"Sb 5s": {"electrons_per_atom": 0.6, "centre_eV": -7.43, "lower_mark_eV": -8.1, "upper_mark_eV": -5.9}, "Sb 5p": {"electrons_per_atom": 0.8, "centre_eV": -4.04, "lower_mark_eV": -5.5, "upper_mark_eV": -2.3}, "Xe 5p": {"electrons_per_atom": 3.3, "centre_eV": -4.29, "lower_mark_eV": -6.8, "upper_mark_eV": 0.0}, "F 2p": {"electrons_per_atom": 5.5, "centre_eV": -2.2, "lower_mark_eV": -5.0, "upper_mark_eV": -0.9}}, "shares_within_0.3_eV_of_the_valence_band_top_percent": {"F 2p": 58, "Xe 5p": 41, "the rest": 1}, "shares_within_0.3_eV_of_the_conduction_band_bottom_percent": {"Xe 5p": 50, "F 2p": 38, "Sb 5s": 2, "Sb 5p": 1, "the rest": 10}, "shares_of_the_highest_filled_state_percent": {"F 2p": 59, "Xe 5p": 39, "the rest": 1}, "shares_of_the_lowest_empty_state_percent": {"Xe 5p": 48, "F 2p": 38, "Sb 5s": 3, "Sb 5p": 1, "the rest": 10}}, "structure": {"cell": {"a": 7.822, "b": 8.051, "c": 9.302, "alpha": 68.31, "beta": 87.85, "gamma": 65.14}, "sites": [["Sb", "2i", 0.0094, 0.1727, 0.2082], ["Sb", "2i", 0.3063, 0.1187, 0.7293], ["Xe", "2i", 0.3121, 0.5431, 0.2526], ["F", "2i", 0.0864, 0.2673, 0.801], ["F", "2i", 0.1317, 0.9721, 0.1319], ["F", "2i", 0.1585, 0.3056, 0.1223], ["F", "2i", 0.1595, 0.011, 0.4017], ["F", "2i", 0.1664, 0.6875, 0.9827], ["F", "2i", 0.1629, 0.9621, 0.7132], ["F", "2i", 0.1498, 0.6349, 0.7211], ["F", "2i", 0.1885, 0.2867, 0.5231], ["F", "2i", 0.2066, 0.6411, 0.4097], ["F", "2i", 0.3958, 0.9311, 0.9336], ["F", "2i", 0.4356, 0.2654, 0.7381], ["F", "2i", 0.4888, 0.3971, 0.1472], ["F", "2i", 0.5028, 0.9532, 0.6557], ["F", "2i", 0.4898, 0.6305, 0.5837]], "relaxed_in": "r²SCAN+rVV10", "starting_structure": "a measured one from the Crystallography Open Database"}, "ground_state": {"method": "r²SCAN+rVV10", "program": "our DFT code", "energy_above_hull_meV_per_atom": 12, "magnetic_order": "none"}, "notes_on_the_results": {"notes": ["The remaining notes are on the crystal's structure and ground state.", "Its volume ends 9% smaller than in the measured structure from which it began. The calculation leaves out thermal and zero-point expansion."]}, "run_times": {"this_property": ["Our DFT code, r²SCAN+rVV10 single point with density of states (34 atoms, 48 k-points, 504-point k-mesh for the density of states): 5.8 min on 16 vCPUs (Intel Xeon)."]}}